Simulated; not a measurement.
{"formula": "MgIn2SnAs4", "space_group": "I-42m", "property": "point defect", "of": {"defect": "V on Sn's site"}, "method": {"name": "r²SCAN+rVV10 supercell at one k-point, searched from several starting structures in PBEsol, corrected for its size, and set against HSE06's band edges", "program": "VASP 6.6.1, with our DFT code for the band edges and the permittivity, and pydefect 0.10.1 for the correction", "known_error": "Twenty-nine levels of Ti to Cu, nearly all in tetrahedral semiconductors, were 0.2 eV from measured ones on average, but both in gaps of over 3.5 eV were 0.8 too high; formation energies were 0.5 eV off for Schottky and Frenkel pairs, nearly all in halides, and a like calculation of neutral oxygen vacancies was 0.8 eV off."}, "notes": ["Charges from +1 to −3 were calculated, in a supercell of 48 atoms whose images lie 11.3 Å apart. There, at one mean-value k-point, away from Γ, VASP relaxed 21 defect structures with PBEsol, and then, with r²SCAN+rVV10, the best at each charge that the defect held. A relaxation stops, often at its first step in the second functional, once it is predicted to gain under 4 meV more in the first or 8 meV in the second, and that gain is counted. One that runs out of steps may have up to 50 meV left. The size correction (after Kumagai and Oba) uses a static permittivity of 13.5 to 13.7 by axis.", "Where V has a partly filled d or f shell, its levels are less sure, since r²SCAN misplaces such a shell.", "Only the nearest neighbours are listed, so longer bonds may be left out."], "caution": "Some of these results are doubtful; see the notes after them.", "structure": {"cell": {"a": 6.075, "c": 12.02}, "sites": [["Mg", "2a", 0, 0, 0], ["In", "4d", 0, 0.5, 0.25], ["Sn", "2b", 0, 0, 0.5], ["As", "8i", 0.2493, 0.2493, 0.1229]], "relaxed_in": "r²SCAN+rVV10", "starting_structure": "a calculated one, made by putting other elements into a structure from the Materials Project or the Crystallography Open Database and relaxing it with the learned potential PET-OMat"}, "values": {"host_band_gap_eV": 0.92, "stable_charges": [1, 0, -1], "transition_levels": [{"charges": "+1/0", "above_valence_band_eV": 0.17, "below_conduction_band_eV": 0.74}, {"charges": "0/-1", "above_valence_band_eV": 0.53, "below_conduction_band_eV": 0.39}], "formation_energy_with_fermi_level_at_valence_band_top_eV": {"+1": 1.51, "0": 1.68, "-1": 2.21, "-2": 4.04}, "formation_energy_with_fermi_level_in_mid_gap_eV": 1.68, "growth_for_these_energies": {"favours_the_defect": "most", "chemical_potentials_from_elements_at_0_K_eV": {"V": -1.28, "Sn": -0.22}, "in_equilibrium_with": ["solid InAs from the Materials Project", "solid Mg₃As₂ from the Materials Project", "solid MgAs₄ from the Materials Project", "solid VAs from the Materials Project"]}, "unpaired_electrons": {"+1": 0, "0": 1, "-1": 2}, "capture_of_a_carrier": {"charge_before": -1, "captures": "hole", "zero_phonon_line_eV": 0.53, "relaxation_energy_eV": 0.12, "mean_phonon_energy_meV": 26, "huang_rhys_factor": 4.5, "classical_barrier_to_nonradiative_capture_eV": 0.37, "emission_peak_if_radiative_eV": 0.41, "emission_width_at_300_K_eV": 0.19}}, "ground_state": {"method": "r²SCAN+rVV10", "program": "our DFT code", "energy_above_hull_meV_per_atom": 0, "magnetic_order": "none"}, "notes_on_the_results": {"notes": ["Aligned by the mean electrostatic potential, HSE06's valence-band top lies 0.16 eV below r²SCAN+rVV10's, and its conduction-band bottom 0.13 eV above r²SCAN+rVV10's, whose gap is 0.63 eV with the supercell's settings. These values leave out spin–orbit coupling, which narrows the ground state's gap by 0.10 eV. Unless it is said below, a deep level stays put while those edges move, so its depth changes by that edge's shift.", "At a charge of +1, it has 4 As at 2.34 to 2.37 Å, where Sn had 4 As at 2.61 Å. At a charge of 0, with one unpaired electron and 80% of the atoms' spin on one V, it has 4 As at 2.42 Å, where Sn had 4 As at 2.61 Å. At a charge of −1, with two unpaired electrons and 87% of the atoms' spin on one V, it has 4 As at 2.46 Å, where Sn had 4 As at 2.61 Å.", "At a charge of −1 the defect can capture a hole from the valence-band top, which frees 0.53 eV. The atoms then move, by 1.7 amu^½ Å in mass-weighted distance, and give 0.12 eV to phonons, so the emission peaks at 0.41 eV. Of that relaxation, 0.03 eV is the correction for the cell's size, mostly for the ions' polarisation beyond it. The motion and its forces are only those within the cell. By the forces that set off that motion, the phonons' mean energy is 26 meV, and so the Huang–Rhys factor is 4.5. That makes the band 0.13 eV wide at half its height in the cold, and 0.19 eV at 300 K. The two states' parabolas cross 0.37 eV up, which is the classical barrier to capture without light. Any error in HSE06's gap passes into these energies. Stiff modes rule the phonons' mean energy, so the Huang–Rhys factor is a lower bound. This isn't the light of a transition within V's own d or f shells, which wasn't calculated. In our tests in GaN, this method's emission peaks were 0.15 to 0.9 eV too low.", "With the Fermi level at the valence-band top, the formation energy is 6.36 eV at a charge of −3. By these runs that charge is never stable, and in a larger cell the defect may not keep it.", "The remaining notes are on the crystal's structure and ground state.", "At its size, the gap in r²SCAN+rVV10 is typically 20 to 40% too narrow, by our tests, and can be under half the real one."]}, "run_times": {"this_property": ["Our DFT code, r²SCAN single point, 2 runs (8 atoms): 7 s (75 k-points) and 7 s (200 k-points) on 4 vCPUs.", "Our DFT code, r²SCAN single point with band energies, 3 runs (8 atoms): from 8 s (5×5×5 k-mesh, bands at 3 k-points) to 20 s (5×5×5 k-mesh, bands at 70 k-points) on 4 vCPUs, summing to 36 s.", "Our DFT code, HSE06 single point (8 atoms, 75 k-points): 20 s on 16 vCPUs (AMD EPYC).", "Our DFT code, r²SCAN DFPT Γ-point phonons, permittivity and Born charges with their ground state (8 atoms, 200 k-points, further k-points of its own for the field's response): 6 s on one H100 GPU.", "pydefect, finite-size charge corrections, 30 runs: 2 to 3 s each on 4 vCPUs (AMD EPYC), summing to 71 s.", "Its runs, timed or not, include those on the perfect crystal, and any on an element, but not those behind its hull of competing phases."]}}